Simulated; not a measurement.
{"material": "TaPd₂ on AlGaN₂(10-10)", "family": "contacts to nitride semiconductors", "design": {"semiconductor": "AlGaN2", "face": "(10-10)", "contact": "TaPd2"}, "name": "TaPd₂ on AlGaN₂(10-10)", "semiconductor": "AlGaN2", "semiconductor_face": "(10-10)", "contact": "TaPd2", "contact_structure": "relaxed from COD 1523675", "contact_space_group": "Immm", "spin": "none, so any magnetic order is left out", "terminating_element": null, "segregated_element": null, "method": "Periodic cells of alternating semiconductor and contact, each with two interfaces and its own orientation of the contact, which takes the strain. The learned potential PET-MAD chose each cell's endings and arrangement. Our DFT code then relaxed all but the semiconductor's middle in r²SCAN (PAW, 480 eV). A barrier joins r²SCAN's Fermi level to the bulk's HSE06 band edges through the electrostatic potential in that middle, with spin–orbit coupling in the valence edge. It is the named face's, and the interface energy is the mean of that face's and the opposite one's. The interface energy is against the bulk semiconductor and the strained contact, whose strain energy is the learned potential's, at the chemical potentials given, which are in the middle of any range that is left free, and against the pure element for any added atoms. That with no reservoir has each cell at the potentials that favour it least, of those that the two crystals allow with the difference between the two mixed elements held as given. A relaxation has settled once its forces are under 0.12 eV/Å and the next step promises under 0.03 eV, or once they are under 0.35 eV/Å and two steps have gained under 0.03 eV.", "check_against_measurements": {"summary": "This method failed its comparison with measurements on such contacts. Against published electron barriers of 13 contacts on GaN and AlN, it was 1.16 eV off (root mean square), though studies of n-type and p-type layers differ by more than that among themselves. Within one study, the difference between two contacts was 1.00 eV off, which is worse than the 0.42 eV of predicting none. AlGaN₂, BN, most compounds and interface energies are unchecked. That comparison came before the search was made to favour stoichiometric faces, and a rerun of most of its cases was still worse than predicting none. The calculated gaps of GaN and AlN are 3.15 and 5.61 eV, against a measured 3.43 (Liu et al., MRS Proceedings) and 6.02 (Physical Review B 82, 075208, 2010). So these values are this method's, and aren't known to be a real contact's.", "properties": {}}, "notes": ["this face is nonpolar, but the ordered crystal's two sides differ, so the barrier is one side's, and is rough, as the potential's slope in the semiconductor's middle is followed in a straight line to the face", "every interface is clean and at 0 K; the search lets the outer 3 to 4 Å of each crystal mix, which for a reactive metal can take up most or all of the contact, as that may be only 11 Å thick", "the search is short and can miss the lowest arrangement, and the barriers have no image lowering or band bending", "the k-mesh is shifted to leave out the zone's centre, so states at a band's very edge aren't sampled; a negative barrier means that the Fermi level lies in the band, and its size is rough", "VASP supplied the band edges' small steps from the k-mesh to the true extrema, and the spin–orbit shift", "the two mixed elements' chemical potentials differ as the energies of formation of AlN and GaN do, or as nearly as the contact allows", "in choosing the cells, any more or less N than a stoichiometric face has was priced at whichever end of the semiconductor's range of chemical potentials favours it least", "AlGaN₂ is an ordered crystal, which stands for the alloy with equal parts"], "caution": "Some of these results are doubtful; see the notes after them.", "electron_barrier_eV": 1.69, "hole_barrier_eV": 2.49, "hse06_band_gap_eV": 4.18, "interface_energy_J_per_m2": 1.58, "interface_energy_with_no_reservoir_J_per_m2": 1.69, "values_are": "means over the cells", "cells_without_a_result": 0, "barrier_standard_error_eV": 0.19, "barrier_standard_error_is": "from the 0.27 eV by which such a contact's cells usually scatter", "chemical_potentials_against_the_elements_eV": {"Al": -2.6, "Ga": -0.65, "N": -0.65, "Ta": -0.7, "Pd": -0.35}, "cells": [{"contact_face": "(011)", "contact_strains_percent": [-0.1, -3.9], "area_angstrom2": 64.1, "formula": "Al36Ga40N76Pd40Ta21", "electron_barrier_eV": 1.52, "hole_barrier_eV": 2.67, "interface_energy_J_per_m2": 1.5, "rough_electron_barrier_at_the_opposite_face_eV": 1.75, "k_mesh": [4, 4, 1], "largest_force_eV_per_angstrom": 0.064, "relaxation_settled": true, "thickest_mixed_layer_angstrom": 2.0, "contact_atoms": 61, "contact_atoms_over_3.6_angstrom_from_the_semiconductors": 37, "structure_from_the_learned_potential": {"lattice_angstrom": [[-6.291, 0.0, 0.0], [-3.145, -10.195, 0.0], [-3.215, -2.096, 41.476]], "species": ["Pd", "Pd", "Pd", "Pd", "Pd", "Pd", "Pd", "Pd", "Pd", "Ta", "Ta", "Ta", "Ga", "Ga", "Ga", "N", "Ga", "N", "N", "N", "N", "N", "N", "Al", "N", "Al", "Al", "Al", "Ga", "Ga", "N", "Ga", "N", "N", "Ga", "N", "N", "N", "N", "Al", "Al", "Al", "Al", "N", "N", "N", "N", "N", "Ga", "Ga", "Ga", "Ga", "Al", "N", "Al", "N", "Al", "N", "Al", "N", "Ga", "N", "Ga", "N", "Ga", "N", "Ga", "N", "Al", "N", "Al", "N", "Al", "N", "Al", "N", "Ga", "N", "Ga", "N", "Ga", "N", "Ga", "N", "Al", "N", "Al", "N", "Al", "N", "Al", "N", "Ga", "N", "Ga", "N", "Ga", "N", "Ga", "N", "Al", "N", "Al", "N", "Al", "N", "Al", "N", "Ga", "N", "Ga", "N", "Ga", "N", "Ga", "N", "Al", "N", "Al", "N", "Al", "N", "Al", "N", "Ga", "N", "Ga", "N", "Ga", "N", "Ga", "N", "Al", "Al", "Al", "Al", "N", "N", "N", "N", "N", "N", "N", "Ga", "Ga", "Ga", "N", "Ga", "Al", "Al", "Al", "N", "N", "N", "Al", "N", "N", "N", "N", "Ga", "N", "Ga", "Ta", "Ga", "Pd", "Ta", "Ta", "Ga", "Pd", "Pd", "Pd", "Pd", "Pd", "Pd", "Pd", "Pd", "Pd", "Pd", "Ta", "Ta", "Ta", "Ta", "Ta", "Pd", "Pd", "Pd", "Pd", "Pd", "Pd", "Pd", "Pd", "Pd", "Pd", "Ta", "Ta", "Ta", "Ta", "Ta", "Pd", "Pd", "Pd", "Pd", "Pd", "Pd", "Pd", "Pd", "Pd", "Pd", "Ta", "Ta", "Ta", "Ta", "Ta"], "cartesian_positions_angstrom": [[-3.544, -3.525, -16.555], [-5.466, -5.56, -16.546], [-9.236, -9.646, -16.457], [-1.762, -1.409, -16.392], [-7.271, -7.733, -16.381], [-7.312, -3.812, -15.352], [-2.747, -5.927, -15.217], [-4.817, -7.784, -15.103], [-5.099, -1.813, -15.056], [-7.577, -9.515, -14.314], [-1.275, -0.022, -14.229], [-4.774, -4.406, -14.224], [-6.568, -6.846, -13.445], [-3.022, -2.368, -13.314], [-3.113, -7.477, -13.267], [-6.057, -9.893, -13.166], [-6.581, -2.467, -13.156], [-9.166, -9.602, -13.086], [-6.308, -4.693, -13.078], [-3.291, -4.367, -13.056], [-6.316, -6.966, -11.43], [-3.154, -6.96, -11.417], [-3.161, -1.906, -11.371], [-3.158, -5.056, -11.319], [-6.311, -1.91, -11.326], [-3.098, -0.034, -11.287], [-6.225, -0.018, -11.27], [-6.308, -5.09, -11.244], [-4.74, -7.638, -10.516], [-7.858, -7.642, -10.488], [-4.675, -9.61, -10.446], [-4.716, -2.576, -10.448], [-7.811, -9.612, -10.428], [-1.596, -4.513, -10.405], [-1.605, -2.564, -10.412], [-4.728, -4.522, -10.394], [-4.723, -6.998, -8.674], [-7.868, -6.992, -8.663], [-4.719, -1.886, -8.638], [-1.558, 0.014, -8.603], [-4.699, 0.005, -8.597], [-7.874, -5.1, -8.594], [-4.722, -5.103, -8.593], [-1.58, -1.879, -8.621], [-3.132, -9.614, -7.72], [-6.278, -9.611, -7.715], [-6.298, -4.52, -7.709], [-3.152, -4.52, -7.704], [-3.149, -7.65, -7.735], [-6.292, -7.647, -7.732], [-6.291, -2.553, -7.715], [-3.152, -2.553, -7.707], [-3.146, -5.093, -5.888], [-3.147, -6.988, -5.92], [-6.291, -5.091, -5.89], [-6.291, -6.986, -5.918], [-3.143, -10.186, -5.893], [-6.291, -1.886, -5.908], [-6.288, -10.185, -5.891], [-3.147, -1.884, -5.904], [-4.718, -7.645, -4.994], [-4.718, -9.611, -4.994], [-7.864, -7.645, -4.994], [-7.864, -9.611, -4.994], [-1.573, -2.548, -4.994], [-1.573, -4.514, -4.994], [-4.718, -2.548, -4.994], [-4.718, -4.514, -4.994], [-1.573, -5.086, -3.178], [-7.864, -6.978, -3.178], [-4.718, -5.086, -3.178], [-4.718, -6.978, -3.178], [-7.864, -10.184, -3.178], [-4.718, -1.881, -3.178], [-4.718, -10.184, -3.178], [-1.573, -1.881, -3.178], [-3.145, -7.645, -2.27], [-3.145, -9.611, -2.27], [-6.291, -7.645, -2.27], [-6.291, -9.611, -2.27], [-6.291, -2.548, -2.27], [-6.291, -4.514, -2.27], [-3.145, -2.548, -2.27], [-3.145, -4.514, -2.27], [-6.291, -5.086, -0.454], [-6.291, -6.978, -0.454], [-3.145, -5.086, -0.454], [-3.145, -6.978, -0.454], [-6.291, -10.184, -0.454], [-3.145, -1.881, -0.454], [-3.145, -10.184, -0.454], [-6.291, -1.881, -0.454], [-7.864, -7.645, 0.454], [-7.864, -9.611, 0.454], [-4.718, -7.645, 0.454], [-4.718, -9.611, 0.454], [-4.718, -2.548, 0.454], [-4.718, -4.514, 0.454], [-1.573, -2.548, 0.454], [-1.573, -4.514, 0.454], [-4.718, -5.086, 2.27], [-4.718, -6.978, 2.27], [-1.573, -5.086, 2.27], [-7.864, -6.978, 2.27], [-4.718, -10.184, 2.27], [-1.573, -1.881, 2.27], [-7.864, -10.184, 2.27], [-4.718, -1.881, 2.27], [-6.291, -7.645, 3.178], [-6.291, -9.611, 3.178], [-3.145, -7.645, 3.178], [-3.145, -9.611, 3.178], [-3.145, -2.548, 3.178], [-3.145, -4.514, 3.178], [-6.291, -2.548, 3.178], [-6.291, -4.514, 3.178], [-3.145, -5.086, 4.994], [-3.145, -6.978, 4.994], [-6.291, -5.086, 4.994], [-6.291, -6.978, 4.994], [-3.145, -10.184, 4.994], [-6.291, -1.881, 4.994], [-6.291, -10.184, 4.994], [-3.145, -1.881, 4.994], [-4.722, -7.639, 5.9], [-4.718, -9.604, 5.908], [-7.861, -7.64, 5.892], [-7.863, -9.601, 5.897], [-1.572, -2.544, 5.895], [-1.572, -4.511, 5.907], [-4.716, -2.553, 5.883], [-4.723, -4.518, 5.912], [-4.71, 0.003, 7.682], [-1.568, 0.011, 7.704], [-7.866, -5.077, 7.706], [-4.734, -5.084, 7.716], [-4.705, -1.886, 7.703], [-1.562, -1.88, 7.729], [-7.865, -6.973, 7.741], [-4.731, -6.981, 7.757], [-3.15, -4.511, 8.602], [-3.124, -9.61, 8.6], [-6.302, -9.595, 8.606], [-3.14, -7.667, 8.597], [-6.265, -2.553, 8.605], [-3.144, -2.541, 8.614], [-6.309, -4.524, 8.65], [-6.311, -7.644, 8.646], [-3.192, -5.051, 10.39], [-6.25, 0.027, 10.393], [-3.146, 0.041, 10.396], [-6.192, -1.852, 10.41], [-3.148, -1.826, 10.43], [-3.172, -6.994, 10.465], [-6.326, -5.028, 10.485], [-6.327, -6.967, 10.572], [-4.7, -9.484, 11.147], [-4.73, -4.496, 11.255], [-1.652, -4.397, 11.294], [-1.524, -2.351, 11.278], [-7.846, -9.579, 11.355], [-4.656, -2.549, 11.497], [-4.702, -7.617, 11.523], [-7.932, -7.493, 11.746], [-4.322, -5.638, 13.134], [-2.156, -4.122, 13.237], [-7.879, -9.97, 13.307], [-6.71, -1.867, 13.521], [-4.177, -2.263, 14.084], [-7.924, -6.431, 14.108], [-3.561, -8.311, 14.103], [-2.316, -0.114, 14.156], [-6.142, -4.267, 14.374], [-5.427, -6.687, 15.482], [-7.3, -8.698, 15.51], [-6.086, -0.509, 15.513], [-1.75, -2.578, 15.532], [-3.537, -4.655, 15.543], [-7.335, -5.036, 16.67], [-5.434, -2.949, 16.687], [-3.548, -0.932, 16.64], [-4.812, -9.091, 16.645], [-2.933, -7.077, 16.664], [-2.948, -3.34, 17.897], [-1.065, -1.299, 17.891], [-8.6, -9.462, 17.872], [-6.713, -7.408, 17.886], [-4.842, -5.38, 17.89], [-4.824, -1.677, 19.056], [-6.091, -9.841, 19.041], [-4.198, -7.803, 19.05], [-2.312, -5.762, 19.051], [-6.718, -3.718, 19.064], [-6.11, -6.128, 20.261], [-4.221, -4.081, 20.25], [-2.336, -2.046, 20.275], [-0.448, -0.018, 20.239], [-7.996, -8.175, 20.24], [-1.716, -4.446, 21.463], [-6.12, -2.406, 21.459], [-4.236, -0.378, 21.46], [-5.495, -8.541, 21.427], [-3.598, -6.488, 21.438], [-3.619, -2.8, 22.643], [-1.718, -0.754, 22.636], [-2.984, -8.938, 22.601], [-7.386, -6.89, 22.598], [-5.477, -4.833, 22.618], [-4.86, -7.265, 23.772], [-2.988, -5.172, 23.849], [-1.1, -3.124, 23.859], [-5.505, -1.09, 23.881], [-6.733, -9.28, 23.864]]}, "structure_relaxed_in_r2scan": {"lattice_angstrom": [[-6.291, 0.0, 0.0], [-3.145, -10.195, 0.0], [-3.201, -2.134, 41.458]], "species": ["Pd", "Pd", "Pd", "Pd", "Pd", "Pd", "Pd", "Pd", "Pd", "Ta", "Ta", "Ta", "Ga", "Ga", "Ga", "N", "Ga", "N", "N", "N", "N", "N", "N", "Al", "N", "Al", "Al", "Al", "Ga", "Ga", "N", "Ga", "N", "N", "Ga", "N", "N", "N", "N", "Al", "Al", "Al", "Al", "N", "N", "N", "N", "N", "Ga", "Ga", "Ga", "Ga", "Al", "N", "Al", "N", "Al", "N", "Al", "N", "Ga", "N", "Ga", "N", "Ga", "N", "Ga", "N", "Al", "N", "Al", "N", "Al", "N", "Al", "N", "Ga", "N", "Ga", "N", "Ga", "N", "Ga", "N", "Al", "N", "Al", "N", "Al", "N", "Al", "N", "Ga", "N", "Ga", "N", "Ga", "N", "Ga", "N", "Al", "N", "Al", "N", "Al", "N", "Al", "N", "Ga", "N", "Ga", "N", "Ga", "N", "Ga", "N", "Al", "N", "Al", "N", "Al", "N", "Al", "N", "Ga", "N", "Ga", "N", "Ga", "N", "Ga", "N", "Al", "Al", "Al", "Al", "N", "N", "N", "N", "N", "N", "N", "Ga", "Ga", "Ga", "N", "Ga", "Al", "Al", "Al", "N", "N", "N", "Al", "N", "N", "N", "N", "Ga", "N", "Ga", "Ta", "Ga", "Pd", "Ta", "Ta", "Ga", "Pd", "Pd", "Pd", "Pd", "Pd", "Pd", "Pd", "Pd", "Pd", "Pd", "Ta", "Ta", "Ta", "Ta", "Ta", "Pd", "Pd", "Pd", "Pd", "Pd", "Pd", "Pd", "Pd", "Pd", "Pd", "Ta", "Ta", "Ta", "Ta", "Ta", "Pd", "Pd", "Pd", "Pd", "Pd", "Pd", "Pd", "Pd", "Pd", "Pd", "Ta", "Ta", "Ta", "Ta", "Ta"], "cartesian_positions_angstrom": [[-3.573, -3.478, -16.515], [-5.473, -5.518, -16.514], [-9.248, -9.605, -16.431], [-1.782, -1.37, -16.331], [-7.297, -7.7, -16.303], [-7.325, -3.804, -15.366], [-2.825, -5.863, -15.241], [-4.84, -7.778, -15.097], [-5.128, -1.783, -15.025], [-7.511, -9.54, -14.301], [-1.214, 0.048, -14.211], [-4.813, -4.391, -14.199], [-6.537, -6.94, -13.442], [-3.025, -2.355, -13.332], [-3.053, -7.453, -13.296], [-6.032, -9.93, -13.134], [-6.636, -2.486, -13.181], [-9.131, -9.525, -13.069], [-6.331, -4.603, -13.038], [-3.31, -4.378, -13.059], [-6.307, -6.957, -11.418], [-3.14, -6.949, -11.412], [-3.161, -1.907, -11.356], [-3.165, -5.05, -11.325], [-6.318, -1.891, -11.339], [-3.089, -0.041, -11.285], [-6.218, -0.004, -11.285], [-6.314, -5.082, -11.245], [-4.726, -7.632, -10.532], [-7.854, -7.637, -10.499], [-4.666, -9.598, -10.435], [-4.725, -2.569, -10.47], [-7.804, -9.605, -10.418], [-1.601, -4.503, -10.39], [-1.602, -2.553, -10.425], [-4.732, -4.514, -10.383], [-4.719, -6.994, -8.668], [-7.864, -6.99, -8.654], [-4.722, -1.886, -8.635], [-1.554, 0.02, -8.614], [-4.698, 0.008, -8.608], [-7.877, -5.095, -8.6], [-4.722, -5.098, -8.6], [-1.579, -1.876, -8.613], [-3.129, -9.609, -7.712], [-6.275, -9.608, -7.71], [-6.299, -4.516, -7.702], [-3.153, -4.515, -7.695], [-3.147, -7.648, -7.741], [-6.288, -7.646, -7.74], [-6.291, -2.551, -7.722], [-3.154, -2.55, -7.717], [-3.146, -5.092, -5.894], [-3.146, -6.988, -5.911], [-6.292, -5.091, -5.897], [-6.29, -6.986, -5.91], [-3.143, -10.186, -5.901], [-6.291, -1.886, -5.901], [-6.288, -10.185, -5.9], [-3.147, -1.884, -5.898], [-4.718, -7.645, -4.994], [-4.718, -9.611, -4.994], [-7.864, -7.645, -4.994], [-7.864, -9.611, -4.994], [-1.573, -2.548, -4.994], [-1.573, -4.514, -4.994], [-4.718, -2.548, -4.994], [-4.718, -4.514, -4.994], [-1.573, -5.086, -3.178], [-7.864, -6.978, -3.178], [-4.718, -5.086, -3.178], [-4.718, -6.978, -3.178], [-7.864, -10.184, -3.178], [-4.718, -1.881, -3.178], [-4.718, -10.184, -3.178], [-1.573, -1.881, -3.178], [-3.145, -7.645, -2.27], [-3.145, -9.611, -2.27], [-6.291, -7.645, -2.27], [-6.291, -9.611, -2.27], [-6.291, -2.548, -2.27], [-6.291, -4.514, -2.27], [-3.145, -2.548, -2.27], [-3.145, -4.514, -2.27], [-6.291, -5.086, -0.454], [-6.291, -6.978, -0.454], [-3.145, -5.086, -0.454], [-3.145, -6.978, -0.454], [-6.291, -10.184, -0.454], [-3.145, -1.881, -0.454], [-3.145, -10.184, -0.454], [-6.291, -1.881, -0.454], [-7.864, -7.645, 0.454], [-7.864, -9.611, 0.454], [-4.718, -7.645, 0.454], [-4.718, -9.611, 0.454], [-4.718, -2.548, 0.454], [-4.718, -4.514, 0.454], [-1.573, -2.548, 0.454], [-1.573, -4.514, 0.454], [-4.718, -5.086, 2.27], [-4.718, -6.978, 2.27], [-1.573, -5.086, 2.27], [-7.864, -6.978, 2.27], [-4.718, -10.184, 2.27], [-1.573, -1.881, 2.27], [-7.864, -10.184, 2.27], [-4.718, -1.881, 2.27], [-6.291, -7.645, 3.178], [-6.291, -9.611, 3.178], [-3.145, -7.645, 3.178], [-3.145, -9.611, 3.178], [-3.145, -2.548, 3.178], [-3.145, -4.514, 3.178], [-6.291, -2.548, 3.178], [-6.291, -4.514, 3.178], [-3.145, -5.086, 4.994], [-3.145, -6.978, 4.994], [-6.291, -5.086, 4.994], [-6.291, -6.978, 4.994], [-3.145, -10.184, 4.994], [-6.291, -1.881, 4.994], [-6.291, -10.184, 4.994], [-3.145, -1.881, 4.994], [-4.721, -7.64, 5.913], [-4.718, -9.602, 5.9], [-7.86, -7.642, 5.905], [-7.862, -9.6, 5.885], [-1.571, -2.544, 5.905], [-1.571, -4.508, 5.894], [-4.715, -2.554, 5.894], [-4.722, -4.516, 5.901], [-4.703, 0.005, 7.687], [-1.565, 0.015, 7.714], [-7.859, -5.074, 7.71], [-4.727, -5.082, 7.724], [-4.694, -1.886, 7.696], [-1.552, -1.879, 7.72], [-7.854, -6.971, 7.733], [-4.72, -6.981, 7.75], [-3.142, -4.505, 8.587], [-3.115, -9.603, 8.584], [-6.299, -9.589, 8.597], [-3.127, -7.664, 8.613], [-6.255, -2.549, 8.621], [-3.132, -2.537, 8.634], [-6.302, -4.516, 8.632], [-6.302, -7.641, 8.666], [-3.174, -5.049, 10.391], [-6.236, 0.033, 10.396], [-3.14, 0.044, 10.411], [-6.172, -1.846, 10.406], [-3.119, -1.824, 10.425], [-3.131, -6.986, 10.459], [-6.321, -5.021, 10.491], [-6.312, -6.959, 10.549], [-4.686, -9.455, 11.103], [-4.715, -4.497, 11.229], [-1.647, -4.393, 11.281], [-1.494, -2.351, 11.302], [-7.836, -9.568, 11.351], [-4.632, -2.547, 11.527], [-4.671, -7.601, 11.505], [-7.885, -7.472, 11.769], [-4.358, -5.64, 13.137], [-2.204, -4.099, 13.229], [-7.942, -9.972, 13.308], [-6.766, -1.867, 13.543], [-4.231, -2.26, 14.047], [-7.973, -6.408, 14.09], [-3.596, -8.32, 14.068], [-2.38, -0.11, 14.17], [-6.194, -4.272, 14.381], [-5.47, -6.702, 15.449], [-7.377, -8.695, 15.505], [-6.149, -0.487, 15.5], [-1.826, -2.583, 15.525], [-3.592, -4.649, 15.537], [-7.364, -5.0, 16.673], [-5.485, -2.938, 16.698], [-3.615, -0.921, 16.646], [-4.878, -9.092, 16.633], [-2.988, -7.058, 16.677], [-2.986, -3.333, 17.905], [-1.102, -1.297, 17.884], [-8.647, -9.456, 17.868], [-6.754, -7.403, 17.856], [-4.883, -5.372, 17.873], [-4.871, -1.678, 19.084], [-6.139, -9.836, 19.042], [-4.241, -7.796, 19.045], [-2.355, -5.761, 19.046], [-6.761, -3.706, 19.079], [-6.141, -6.124, 20.249], [-4.253, -4.089, 20.256], [-2.363, -2.038, 20.304], [-0.473, -0.001, 20.244], [-8.015, -8.17, 20.249], [-1.743, -4.444, 21.461], [-6.144, -2.394, 21.476], [-4.245, -0.37, 21.473], [-5.505, -8.543, 21.421], [-3.617, -6.499, 21.425], [-3.652, -2.792, 22.675], [-1.742, -0.739, 22.671], [-2.998, -8.94, 22.628], [-7.402, -6.886, 22.605], [-5.5, -4.828, 22.627], [-4.857, -7.244, 23.763], [-2.985, -5.168, 23.843], [-1.111, -3.136, 23.857], [-5.544, -1.101, 23.89], [-6.74, -9.286, 23.873]]}}, {"contact_face": "(011)", "contact_strains_percent": [-0.1, -3.9], "area_angstrom2": 64.1, "formula": "Al36Ga40N76Pd41Ta19", "electron_barrier_eV": 1.87, "hole_barrier_eV": 2.32, "interface_energy_J_per_m2": 1.66, "rough_electron_barrier_at_the_opposite_face_eV": 1.77, "k_mesh": [4, 4, 1], "largest_force_eV_per_angstrom": 0.091, "relaxation_settled": true, "thickest_mixed_layer_angstrom": 0.2, "contact_atoms": 60, "contact_atoms_over_3.6_angstrom_from_the_semiconductors": 38, "structure_from_the_learned_potential": {"lattice_angstrom": [[-6.291, 0.0, 0.0], [-3.145, -10.195, 0.0], [-3.172, -4.929, 41.081]], "species": ["Pd", "Pd", "Pd", "Pd", "Pd", "Pd", "Pd", "Pd", "Pd", "Pd", "Pd", "Ta", "Ta", "Ta", "Ga", "Ga", "N", "N", "N", "Ga", "N", "N", "Al", "N", "N", "Al", "Al", "N", "Al", "Ga", "N", "Ga", "N", "Ga", "N", "N", "Ga", "N", "Al", "N", "N", "Al", "Al", "Al", "N", "N", "N", "N", "N", "Ga", "Ga", "Ga", "Ga", "Al", "N", "Al", "N", "Al", "N", "Al", "N", "Ga", "N", "Ga", "N", "Ga", "N", "Ga", "N", "Al", "N", "Al", "N", "Al", "N", "Al", "N", "Ga", "N", "Ga", "N", "Ga", "N", "Ga", "N", "Al", "N", "Al", "N", "Al", "N", "Al", "N", "Ga", "N", "Ga", "N", "Ga", "N", "Ga", "N", "Al", "N", "Al", "N", "Al", "N", "Al", "N", "Ga", "N", "Ga", "N", "Ga", "N", "Ga", "N", "Al", "N", "Al", "N", "Al", "N", "Al", "N", "Ga", "N", "Ga", "N", "Ga", "N", "Ga", "N", "Al", "Al", "Al", "Al", "N", "N", "N", "N", "N", "N", "N", "Ga", "Ga", "Ga", "N", "Ga", "Al", "Al", "N", "Al", "N", "N", "Al", "N", "N", "N", "N", "N", "Ga", "Ga", "Ga", "Ga", "Ta", "Ga", "Pd", "Pd", "Pd", "Pd", "Pd", "Pd", "Pd", "Pd", "Pd", "Pd", "Ta", "Ta", "Ta", "Ta", "Ta", "Pd", "Pd", "Pd", "Pd", "Pd", "Pd", "Pd", "Pd", "Pd", "Pd", "Ta", "Ta", "Ta", "Ta", "Ta", "Pd", "Pd", "Pd", "Pd", "Pd", "Pd", "Pd", "Pd", "Pd", "Pd", "Ta", "Ta", "Ta", "Ta", "Ta"], "cartesian_positions_angstrom": [[-7.12, -8.878, -16.748], [-5.284, -6.816, -16.743], [-5.899, -0.692, -16.682], [-3.313, -4.806, -16.658], [-1.504, -2.702, -16.556], [-5.834, -4.267, -15.506], [-3.413, -8.424, -15.51], [-2.072, -0.289, -15.429], [-4.058, -2.21, -15.361], [-7.633, -6.619, -15.255], [-4.377, -6.068, -14.354], [-7.696, -9.874, -14.324], [-1.954, -4.315, -14.307], [-6.298, -2.132, -13.435], [-6.071, -7.514, -13.334], [-2.774, -7.38, -13.236], [-6.072, -0.094, -13.188], [-6.682, -4.072, -13.09], [-6.334, -9.445, -13.073], [-3.517, -2.514, -13.046], [-3.292, -4.533, -12.974], [-6.259, -6.923, -11.448], [-6.344, -5.018, -11.4], [-6.319, -1.936, -11.372], [-3.078, -7.023, -11.37], [-3.125, 0.039, -11.339], [-6.255, -0.039, -11.301], [-3.175, -1.857, -11.309], [-3.189, -5.129, -11.238], [-4.703, -7.646, -10.498], [-4.686, -9.613, -10.467], [-7.792, -7.648, -10.453], [-7.842, -9.61, -10.427], [-1.607, -2.587, -10.439], [-4.778, -4.52, -10.422], [-1.607, -4.53, -10.408], [-4.744, -2.573, -10.392], [-4.71, -6.996, -8.672], [-1.563, 0.007, -8.621], [-1.578, -1.889, -8.644], [-7.843, -6.992, -8.642], [-4.71, 0.01, -8.604], [-4.744, -5.103, -8.602], [-7.866, -5.102, -8.594], [-4.732, -1.884, -8.616], [-6.278, -9.616, -7.724], [-3.16, -4.522, -7.721], [-3.141, -9.614, -7.722], [-6.302, -4.517, -7.704], [-3.138, -7.651, -7.731], [-6.275, -7.654, -7.719], [-3.148, -2.555, -7.71], [-6.305, -2.552, -7.703], [-3.147, -5.092, -5.894], [-3.145, -6.987, -5.92], [-6.291, -5.092, -5.886], [-6.288, -6.986, -5.913], [-3.145, -10.184, -5.894], [-6.294, -1.883, -5.905], [-6.288, -10.186, -5.894], [-3.146, -1.886, -5.909], [-4.718, -7.645, -4.994], [-4.718, -9.611, -4.994], [-7.864, -7.645, -4.994], [-7.864, -9.611, -4.994], [-1.573, -2.548, -4.994], [-1.573, -4.514, -4.994], [-4.718, -2.548, -4.994], [-4.718, -4.514, -4.994], [-1.573, -5.086, -3.178], [-7.864, -6.978, -3.178], [-4.718, -5.086, -3.178], [-4.718, -6.978, -3.178], [-7.864, -10.184, -3.178], [-4.718, -1.881, -3.178], [-4.718, -10.184, -3.178], [-1.573, -1.881, -3.178], [-3.145, -7.645, -2.27], [-3.145, -9.611, -2.27], [-6.291, -7.645, -2.27], [-6.291, -9.611, -2.27], [-6.291, -2.548, -2.27], [-6.291, -4.514, -2.27], [-3.145, -2.548, -2.27], [-3.145, -4.514, -2.27], [-6.291, -5.086, -0.454], [-6.291, -6.978, -0.454], [-3.145, -5.086, -0.454], [-3.145, -6.978, -0.454], [-6.291, -10.184, -0.454], [-3.145, -1.881, -0.454], [-3.145, -10.184, -0.454], [-6.291, -1.881, -0.454], [-7.864, -7.645, 0.454], [-7.864, -9.611, 0.454], [-4.718, -7.645, 0.454], [-4.718, -9.611, 0.454], [-4.718, -2.548, 0.454], [-4.718, -4.514, 0.454], [-1.573, -2.548, 0.454], [-1.573, -4.514, 0.454], [-4.718, -5.086, 2.27], [-4.718, -6.978, 2.27], [-1.573, -5.086, 2.27], [-7.864, -6.978, 2.27], [-4.718, -10.184, 2.27], [-1.573, -1.881, 2.27], [-7.864, -10.184, 2.27], [-4.718, -1.881, 2.27], [-6.291, -7.645, 3.178], [-6.291, -9.611, 3.178], [-3.145, -7.645, 3.178], [-3.145, -9.611, 3.178], [-3.145, -2.548, 3.178], [-3.145, -4.514, 3.178], [-6.291, -2.548, 3.178], [-6.291, -4.514, 3.178], [-3.145, -5.086, 4.994], [-3.145, -6.978, 4.994], [-6.291, -5.086, 4.994], [-6.291, -6.978, 4.994], [-3.145, -10.184, 4.994], [-6.291, -1.881, 4.994], [-6.291, -10.184, 4.994], [-3.145, -1.881, 4.994], [-4.723, -7.64, 5.899], [-4.726, -9.606, 5.904], [-7.859, -7.642, 5.894], [-7.853, -9.608, 5.905], [-1.576, -2.544, 5.902], [-1.577, -4.507, 5.894], [-4.713, -2.545, 5.904], [-4.719, -4.509, 5.898], [-1.586, 0.014, 7.696], [-1.59, -5.083, 7.689], [-4.683, 0.011, 7.699], [-4.72, -5.087, 7.695], [-7.855, -6.982, 7.726], [-4.738, -6.986, 7.737], [-1.574, -1.876, 7.744], [-4.703, -1.877, 7.749], [-3.134, -9.594, 8.536], [-6.305, -4.526, 8.57], [-3.157, -4.488, 8.598], [-3.142, -7.629, 8.6], [-6.286, -2.582, 8.605], [-6.304, -7.653, 8.66], [-6.276, -9.621, 8.699], [-3.135, -2.532, 8.677], [-6.276, -0.056, 10.232], [-6.347, -5.066, 10.362], [-3.154, -6.929, 10.396], [-3.162, -5.05, 10.406], [-6.275, -1.898, 10.446], [-6.316, -6.982, 10.53], [-3.098, 0.034, 10.545], [-3.111, -1.854, 10.588], [-4.771, -4.482, 11.195], [-1.597, -4.5, 11.242], [-7.938, -9.591, 11.331], [-4.552, -9.589, 11.34], [-4.69, -7.568, 11.381], [-1.519, -2.612, 11.439], [-4.714, -2.53, 11.461], [-7.922, -7.389, 11.52], [-2.986, -9.479, 12.802], [-5.191, -5.113, 12.968], [-7.765, -4.98, 13.5], [-3.401, -6.999, 13.555], [-6.069, -2.778, 13.612], [-4.144, -0.883, 13.663], [-5.413, -9.054, 13.738], [-2.18, -2.485, 14.846], [-5.93, -6.595, 14.869], [-7.883, -8.597, 14.927], [-3.988, -4.479, 14.942], [-0.352, -0.48, 14.99], [-6.605, -4.161, 16.008], [-2.17, -6.16, 16.039], [-4.092, -8.207, 16.066], [-4.709, -2.108, 16.087], [-2.837, -0.087, 16.122], [-6.562, -7.844, 17.271], [-8.469, -9.892, 17.295], [-0.925, -1.767, 17.312], [-2.782, -3.765, 17.288], [-4.68, -5.811, 17.268], [-4.693, -9.51, 18.456], [-3.441, -1.36, 18.48], [-5.323, -3.406, 18.463], [-7.202, -5.43, 18.447], [-2.801, -7.472, 18.449], [-3.423, -5.08, 19.646], [-5.302, -7.11, 19.654], [-7.191, -9.137, 19.66], [-5.938, -0.991, 19.645], [-1.538, -3.042, 19.672], [-7.796, -6.742, 20.852], [-3.403, -8.783, 20.855], [-2.143, -0.614, 20.858], [-4.03, -2.666, 20.854], [-5.919, -4.71, 20.861], [-5.911, -8.399, 22.058], [-4.664, -0.238, 22.014], [-6.553, -2.266, 22.0], [-2.151, -4.337, 22.02], [-4.042, -6.377, 22.035], [-4.646, -3.974, 23.213], [-6.525, -6.026, 23.277], [-8.414, -8.039, 23.232], [-0.874, 0.13, 23.279], [-2.742, -1.925, 23.226]]}, "structure_relaxed_in_r2scan": {"lattice_angstrom": [[-6.291, 0.0, 0.0], [-3.145, -10.195, 0.0], [-3.175, -4.965, 41.074]], "species": ["Pd", "Pd", "Pd", "Pd", "Pd", "Pd", "Pd", "Pd", "Pd", "Pd", "Pd", "Ta", "Ta", "Ta", "Ga", "Ga", "N", "N", "N", "Ga", "N", "N", "Al", "N", "N", "Al", "Al", "N", "Al", "Ga", "N", "Ga", "N", "Ga", "N", "N", "Ga", "N", "Al", "N", "N", "Al", "Al", "Al", "N", "N", "N", "N", "N", "Ga", "Ga", "Ga", "Ga", "Al", "N", "Al", "N", "Al", "N", "Al", "N", "Ga", "N", "Ga", "N", "Ga", "N", "Ga", "N", "Al", "N", "Al", "N", "Al", "N", "Al", "N", "Ga", "N", "Ga", "N", "Ga", "N", "Ga", "N", "Al", "N", "Al", "N", "Al", "N", "Al", "N", "Ga", "N", "Ga", "N", "Ga", "N", "Ga", "N", "Al", "N", "Al", "N", "Al", "N", "Al", "N", "Ga", "N", "Ga", "N", "Ga", "N", "Ga", "N", "Al", "N", "Al", "N", "Al", "N", "Al", "N", "Ga", "N", "Ga", "N", "Ga", "N", "Ga", "N", "Al", "Al", "Al", "Al", "N", "N", "N", "N", "N", "N", "N", "Ga", "Ga", "Ga", "N", "Ga", "Al", "Al", "N", "Al", "N", "N", "Al", "N", "N", "N", "N", "N", "Ga", "Ga", "Ga", "Ga", "Ta", "Ga", "Pd", "Pd", "Pd", "Pd", "Pd", "Pd", "Pd", "Pd", "Pd", "Pd", "Ta", "Ta", "Ta", "Ta", "Ta", "Pd", "Pd", "Pd", "Pd", "Pd", "Pd", "Pd", "Pd", "Pd", "Pd", "Ta", "Ta", "Ta", "Ta", "Ta", "Pd", "Pd", "Pd", "Pd", "Pd", "Pd", "Pd", "Pd", "Pd", "Pd", "Ta", "Ta", "Ta", "Ta", "Ta"], "cartesian_positions_angstrom": [[-7.159, -8.822, -16.747], [-5.341, -6.776, -16.722], [-5.92, -0.659, -16.669], [-3.351, -4.765, -16.648], [-1.527, -2.673, -16.516], [-5.834, -4.194, -15.446], [-3.408, -8.387, -15.566], [-2.119, -0.211, -15.452], [-4.062, -2.149, -15.385], [-7.624, -6.611, -15.178], [-4.36, -6.072, -14.391], [-7.734, -9.818, -14.316], [-1.951, -4.292, -14.317], [-6.267, -2.145, -13.464], [-6.069, -7.498, -13.314], [-2.799, -7.39, -13.24], [-6.078, -0.1, -13.182], [-6.679, -4.062, -13.058], [-6.331, -9.443, -13.081], [-3.55, -2.507, -13.072], [-3.276, -4.522, -12.971], [-6.255, -6.911, -11.42], [-6.346, -5.003, -11.398], [-6.312, -1.932, -11.353], [-3.076, -7.019, -11.357], [-3.127, 0.04, -11.352], [-6.255, -0.048, -11.308], [-3.171, -1.85, -11.313], [-3.187, -5.125, -11.249], [-4.7, -7.639, -10.502], [-4.687, -9.602, -10.459], [-7.789, -7.644, -10.459], [-7.842, -9.603, -10.421], [-1.601, -2.582, -10.461], [-4.77, -4.512, -10.409], [-1.61, -4.524, -10.392], [-4.741, -2.565, -10.412], [-4.706, -6.993, -8.657], [-1.564, 0.009, -8.635], [-1.577, -1.887, -8.639], [-7.842, -6.99, -8.63], [-4.708, 0.012, -8.616], [-4.742, -5.097, -8.611], [-7.866, -5.097, -8.602], [-4.728, -1.883, -8.61], [-6.277, -9.612, -7.717], [-3.159, -4.518, -7.71], [-3.141, -9.612, -7.716], [-6.301, -4.513, -7.696], [-3.136, -7.651, -7.736], [-6.273, -7.652, -7.724], [-3.146, -2.554, -7.72], [-6.303, -2.55, -7.714], [-3.148, -5.091, -5.9], [-3.145, -6.987, -5.91], [-6.292, -5.091, -5.894], [-6.287, -6.986, -5.904], [-3.146, -10.184, -5.903], [-6.293, -1.884, -5.898], [-6.288, -10.187, -5.903], [-3.145, -1.887, -5.903], [-4.718, -7.645, -4.994], [-4.718, -9.611, -4.994], [-7.864, -7.645, -4.994], [-7.864, -9.611, -4.994], [-1.573, -2.548, -4.994], [-1.573, -4.514, -4.994], [-4.718, -2.548, -4.994], [-4.718, -4.514, -4.994], [-1.573, -5.086, -3.178], [-7.864, -6.978, -3.178], [-4.718, -5.086, -3.178], [-4.718, -6.978, -3.178], [-7.864, -10.184, -3.178], [-4.718, -1.881, -3.178], [-4.718, -10.184, -3.178], [-1.573, -1.881, -3.178], [-3.145, -7.645, -2.27], [-3.145, -9.611, -2.27], [-6.291, -7.645, -2.27], [-6.291, -9.611, -2.27], [-6.291, -2.548, -2.27], [-6.291, -4.514, -2.27], [-3.145, -2.548, -2.27], [-3.145, -4.514, -2.27], [-6.291, -5.086, -0.454], [-6.291, -6.978, -0.454], [-3.145, -5.086, -0.454], [-3.145, -6.978, -0.454], [-6.291, -10.184, -0.454], [-3.145, -1.881, -0.454], [-3.145, -10.184, -0.454], [-6.291, -1.881, -0.454], [-7.864, -7.645, 0.454], [-7.864, -9.611, 0.454], [-4.718, -7.645, 0.454], [-4.718, -9.611, 0.454], [-4.718, -2.548, 0.454], [-4.718, -4.514, 0.454], [-1.573, -2.548, 0.454], [-1.573, -4.514, 0.454], [-4.718, -5.086, 2.27], [-4.718, -6.978, 2.27], [-1.573, -5.086, 2.27], [-7.864, -6.978, 2.27], [-4.718, -10.184, 2.27], [-1.573, -1.881, 2.27], [-7.864, -10.184, 2.27], [-4.718, -1.881, 2.27], [-6.291, -7.645, 3.178], [-6.291, -9.611, 3.178], [-3.145, -7.645, 3.178], [-3.145, -9.611, 3.178], [-3.145, -2.548, 3.178], [-3.145, -4.514, 3.178], [-6.291, -2.548, 3.178], [-6.291, -4.514, 3.178], [-3.145, -5.086, 4.994], [-3.145, -6.978, 4.994], [-6.291, -5.086, 4.994], [-6.291, -6.978, 4.994], [-3.145, -10.184, 4.994], [-6.291, -1.881, 4.994], [-6.291, -10.184, 4.994], [-3.145, -1.881, 4.994], [-4.724, -7.64, 5.912], [-4.725, -9.603, 5.894], [-7.859, -7.642, 5.907], [-7.853, -9.605, 5.895], [-1.576, -2.544, 5.914], [-1.576, -4.505, 5.882], [-4.713, -2.544, 5.917], [-4.718, -4.506, 5.885], [-1.585, 0.02, 7.703], [-1.589, -5.076, 7.692], [-4.683, 0.017, 7.706], [-4.72, -5.08, 7.696], [-7.853, -6.976, 7.722], [-4.738, -6.981, 7.733], [-1.573, -1.872, 7.737], [-4.701, -1.874, 7.745], [-3.132, -9.585, 8.525], [-6.302, -4.515, 8.553], [-3.156, -4.472, 8.572], [-3.142, -7.623, 8.622], [-6.286, -2.571, 8.629], [-6.305, -7.644, 8.686], [-6.277, -9.609, 8.681], [-3.132, -2.52, 8.701], [-6.276, -0.047, 10.236], [-6.335, -5.05, 10.362], [-3.163, -6.908, 10.386], [-3.171, -5.034, 10.389], [-6.278, -1.89, 10.443], [-6.315, -6.968, 10.536], [-3.094, 0.05, 10.554], [-3.1, -1.846, 10.581], [-4.762, -4.45, 11.169], [-1.6, -4.49, 11.193], [-7.936, -9.571, 11.314], [-4.549, -9.567, 11.299], [-4.688, -7.549, 11.429], [-1.517, -2.61, 11.494], [-4.71, -2.502, 11.493], [-7.939, -7.282, 11.574], [-2.977, -9.464, 12.78], [-5.147, -5.094, 12.96], [-7.75, -5.017, 13.446], [-3.421, -7.01, 13.58], [-6.078, -2.812, 13.612], [-4.175, -0.893, 13.665], [-5.397, -9.104, 13.764], [-2.17, -2.487, 14.787], [-5.907, -6.602, 14.854], [-7.871, -8.609, 14.902], [-3.953, -4.502, 14.935], [-0.344, -0.497, 14.938], [-6.611, -4.191, 15.981], [-2.144, -6.186, 16.037], [-4.08, -8.21, 16.051], [-4.708, -2.113, 16.034], [-2.79, -0.108, 16.136], [-6.563, -7.858, 17.264], [-8.467, -9.915, 17.271], [-0.918, -1.779, 17.282], [-2.781, -3.774, 17.254], [-4.69, -5.825, 17.264], [-4.681, -9.531, 18.457], [-3.437, -1.376, 18.467], [-5.305, -3.413, 18.43], [-7.194, -5.441, 18.443], [-2.804, -7.488, 18.454], [-3.423, -5.08, 19.631], [-5.309, -7.122, 19.654], [-7.208, -9.152, 19.662], [-5.939, -0.995, 19.632], [-1.535, -3.05, 19.657], [-7.817, -6.75, 20.845], [-3.43, -8.79, 20.858], [-2.167, -0.617, 20.839], [-4.054, -2.67, 20.831], [-5.937, -4.711, 20.835], [-5.924, -8.4, 22.08], [-4.682, -0.246, 22.03], [-6.574, -2.279, 21.998], [-2.18, -4.338, 22.011], [-4.056, -6.383, 22.046], [-4.697, -3.954, 23.212], [-6.553, -6.024, 23.286], [-8.45, -8.052, 23.232], [-0.897, 0.155, 23.301], [-2.76, -1.915, 23.186]]}}], "notes_on_the_results": {"notes": ["in 1 of its 2 cells the two crystals have mixed, so the interface isn't abrupt: the barrier there is that of the mixed layer found, and not of the contact's own crystal and face, and the interface energy includes the heat of that reaction, as far as this thin cell and short search let it go", "the search could add or remove atoms at the chemical potentials given, as if from a reservoir, and the interface energy includes what that gained; had the two crystals been their only source, with pure elements left over or the alloy's proportions shifted, the same cells would give 1.69 J/m², or less if those elements reacted in turn"]}, "run_times": ["structure search with the learned potential PET-MAD, 4 runs (194 to 213 atoms): 628 to 1,051 s each on 16 vCPUs (AMD EPYC, Intel Xeon).", "r²SCAN relaxation in our DFT code, 2 runs (212 to 213 atoms): 414 to 707 s each on 16 vCPUs (AMD EPYC, Intel Xeon).", "r²SCAN single point in our DFT code (213 atoms): 2,786 s on 16 vCPUs (AMD EPYC).", "r²SCAN single point in our DFT code (212 atoms): 592 s on 16 vCPUs (Intel Xeon)."]}